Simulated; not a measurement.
{"formula": "CaY2MgAu4", "space_group": "R-3m", "property": "optical response and colour of a metal", "method": {"name": "r²SCAN", "program": "dft", "known_error": "In our tests on 21 metals, its reflectance near 633 nm missed the measured one by 4 percentage points in the median, but by 19 to 28 in copper, TiN and AuAl₂, and in an earlier test by 38 in VN."}, "notes": ["The spectrum is that of independent particles, without local fields or spin–orbit coupling. The free electrons' damping isn't calculated, but taken as 0.1 eV. The transitions between bands are smeared by 0.1 eV, and their lifetimes, which would smooth peaks and dips, are left out.", "A reflectance is a flat surface's at normal incidence, and the colour is that of its mirror reflection in daylight. They and ε are means over polarisations. The film is free-standing and has that mean ε, and the sunlight is AM1.5G. The sphere is far smaller than the wavelength, and a value for a range is a mean over photon energy. The dip is the lowest clear local minimum from 390 to 750 nm, and its place is only rough.", "r²SCAN puts the filled d bands of Au too high, so any transitions from them begin too low, in a true metal by some tenths of an eV.", "The lowest plasmon is taken as the first energy at which ε₁ rises through zero with an ε₂ under 2, or under 5 if that zero is sharp. The strongest peak of energy loss can lie far higher. Over 8 eV ε₁ often grazes zero, so the plasmon can be many eV wide, and another zero could have counted. Its energy hasn't been tested against measurement."], "structure": {"cell": {"a": 4.974, "c": 24.337}, "sites": [["Ca", "3a", 0, 0, 0], ["Y", "6c", 0, 0, 0.2466], ["Mg", "3b", 0, 0, 0.5], ["Au", "6c", 0, 0, 0.1252], ["Au", "6c", 0, 0, 0.3791]], "relaxed_in": "r²SCAN", "starting_structure": "a calculated one from the Alexandria database"}, "values": {"unscreened_plasma_energy_of_free_electrons_eV": 4.78, "least_unscreened_plasma_energy_over_polarisations_eV": 4.68, "polarisation_of_plasmon_and_onset": "none, as they are those of the mean ε", "lowest_plasmon_eV": 11.61, "interband_onset_eV": null, "reflectance_percent": {"450 nm": 44, "550 nm": 42, "633 nm": 66, "650 nm": 69}, "permittivity_at_633_nm": {"ε1": -7.0, "ε2": 5.9}, "dip_in_reflectance": {"wavelength_nm": 520, "reflectance_percent": 38}, "interband_ε2": {"0.5 eV": 104, "0.75 eV": 53, "1 eV": 24, "1.25 eV": 13, "1.5 eV": 8.0, "2 eV": 5.4, "3 eV": 8.0, "5 eV": 5.6}, "plasmonic_quality_−ε1/ε2_at_633_nm": 1.2, "colour_CIELAB": {"L*": 74, "a*": 17, "b*": 5, "C*": 17}, "sunlight_absorbed_by_an_opaque_piece_percent": 31, "daylight_through_a_10_nm_film_percent": 53, "width_of_hyperbolic_range_eV": 0.0, "absorption_of_a_small_sphere_in_water_um2_per_um3": {"400 to 700 nm": 31, "700 to 1350 nm": 4.0}, "mean_interband_ε2_from_800_to_2500_nm": 34}, "ground_state": {"method": "r²SCAN", "program": "dft", "energy_above_hull_meV_per_atom": 29, "magnetic_order": "none"}, "notes_on_the_results": {"notes": ["The free electrons' plasma energy is 4.78 eV (4.7 across c and 5.0 along c). The mean ε₁ first rises through zero at 4.30 eV, but with an ε₂ of 5.0 that is too damped to count as a plasmon. The lowest zero that is sharp, or has little loss, is the plasmon at 11.61 eV.", "Up to 8 eV, the mean ε₂ of the transitions between bands has a local peak of 9.1 at 2.7 eV. It is already over 1 at 0.3 eV, the lowest energy that is looked at, so no onset is given. A clear window, in which it stays under 1 just above the plasmon, is looked for only where the plasmon lies under 5 eV.", "Between 0.5 and 5 eV, a small sphere of it in water absorbs with its most prominent peak at 2.17 eV, where its cross-section for each volume is 42 μm² per μm³ and ε is −3.8 + 5.0i for the polarisation that absorbs most. By 5 eV that cross-section has risen further, to 60. The sphere's plasmon needs ε₁ near −3.5 and a small ε₂.", "From 6.30 eV to 6.93 eV, ε₁ is negative for one polarisation and positive for another, and that is the widest of several such stretches. But to count as hyperbolic it has to be larger in size than ε₂ in both, and no such range is 0.05 eV wide. Within that stretch it comes nearest at 6.84 eV, where ε is −0.17 + 5.0i across c and 0.80 + 5.9i along c."]}, "run_times": {"this_property": ["r²SCAN single point with independent-particle optics (8 atoms, 392 k-points, 125 bands, k·p interpolation between the k-points): 64 s on 4 vCPUs (AMD EPYC)."]}}